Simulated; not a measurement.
{"formula": "La7RhBr12", "space_group": "R-3", "property": "a calculation that gave no result", "of": {"calculation": "the spins' linear response", "settings": {"transition": "Curie", "functional": "r2SCAN"}}, "method": {"name": "the spins' linear response, for the crystal as relaxed in r²SCAN+rVV10", "program": "dft"}, "notes": ["The remaining notes are on the crystal's structure and ground state.", "Without a U, r²SCAN+rVV10 can turn an insulating oxide or halide with moments into a metal.", "r²SCAN+rVV10 can give a metal moments that are too large, or that the real one lacks, and can choose the wrong order."], "structure": {"cell": {"a": 15.363, "c": 10.122}, "sites": [["La", "3a", 0, 0, 0], ["La", "18f", 0.0427, 0.1655, 0.333], ["Rh", "3b", 0, 0, 0.5], ["Br", "18f", 0.0276, 0.5898, 0.1608], ["Br", "18f", 0.0497, 0.1913, 0.8506]], "relaxed_in": "r²SCAN+rVV10", "starting_structure": "a calculated one from the Alexandria database"}, "ground_state": {"method": "r²SCAN+rVV10", "program": "dft", "energy_above_hull_meV_per_atom": 50, "magnetic_order": "ferromagnetic"}, "notes_on_the_results": {"notes": ["The calculation in r²SCAN gave no ordering temperature. The response couldn't be completed, as happens where a moment dies on the finer mesh or the state is unstable, so there are no values."]}, "run_times": {"this_calculation": ["r²SCAN single point (20 atoms, 3×3×3 k-mesh, spin-polarised, light settings): 30 s on 16 vCPUs (Intel Xeon).", "r²SCAN single point with exchange couplings, stopped by an error (20 atoms, 162 k-points, spin-polarised): 17 min on 16 vCPUs (Intel Xeon).", "Together these used 4.8 vCPU-hours."]}}